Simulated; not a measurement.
{"formula": "CsEuBrCl2", "space_group": "P4/mbm", "property": "magnetic ground state among collinear orders", "method": {"name": "r²SCAN+rVV10", "program": "dft", "known_error": "On compounds whose moments are Eu's in our tests, it told rightly whether a magnet has a net moment or is an antiferromagnet in 40 of 65, gave a net moment to 25 of the 51 antiferromagnets, and gave moments to all 6 that have no magnetic order. Its competing phases and elements may have used any of our builds. Put on one zero, their energies agreed within 0.13 meV per atom in nine of ten, but about one magnetic run in fifty ended in another state."}, "notes": ["The moments are spins alone, and a site's is that within a sphere whose radius is about 0.4 of its atom's shortest bond.", "r²SCAN can make the volume of a compound of divalent Eu 5% too small.", "r²SCAN puts europium's filled 4f states too high, so the real gap may be much wider than r²SCAN's."], "caution": "Some of these results are doubtful; see the notes after them.", "values": {"magnetic_order": "ferromagnetic", "kind_of_order_is_decided_in_this_method": true, "net_moment_μB_per_formula_unit": 7.0, "magnetisation_T": 0.46, "site_moments_μB": {"Eu": 6.85}, "list_of_orders": [{"order": "parallel spins", "energy_meV_per_magnetic_atom": 0}, {"order": "spins opposed in none of the Eu–Eu pairs at 5.43 Å and all at 5.98 Å", "energy_meV_per_magnetic_atom": 0.5}, {"order": "spins opposed in half of the Eu–Eu pairs at 5.43 Å and none at 5.98 Å", "energy_meV_per_magnetic_atom": 1.1}, {"order": "spins opposed in 1/4 of the Eu–Eu pairs at 5.43 Å and all at 5.98 Å", "energy_meV_per_magnetic_atom": 1.1}, {"order": "spins opposed in all of the Eu–Eu pairs at 5.43 Å and all at 5.98 Å", "energy_meV_per_magnetic_atom": 2.6}]}, "structure": {"cell": {"a": 7.677, "c": 5.976}, "sites": [["Cs", "2c", 0, 0.5, 0.5], ["Eu", "2a", 0, 0, 0], ["Br", "2b", 0, 0, 0.5], ["Cl", "4g", 0.1799, 0.6799, 0]], "relaxed_in": "r²SCAN+rVV10", "starting_structure": "a calculated one, made by putting other elements into a structure from the Materials Project or the Crystallography Open Database and relaxing it with the learned potential PET-OMat"}, "ground_state": {"method": "r²SCAN+rVV10", "program": "dft", "energy_above_hull_meV_per_atom": 24}, "notes_on_the_results": {"notes": ["By their coarse meshes of k-points, the list's energies can be several meV off.", "The pairs that Br or Cl bridges at over 140° are Eu–Cl–Eu at 5.43 Å (149°); and Eu–Br–Eu at 5.98 Å (180°).", "This is the lowest state found from seven collinear starts. The list's distances and energies, per Eu, are from rougher runs with fewer k-points, on the structure relaxed from parallel spins. With the full k-points, and relaxed only where that promised a gain, the best other state lies 0.6 meV per Eu higher. The list leaves out further states, from +1.5 up."]}}